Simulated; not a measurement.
{"formula": "Zr3CSbN", "space_group": "P-3m1", "property": "orbital make-up of the electronic states", "method": {"name": "r²SCAN, with Löwdin's projections of the states", "program": "our DFT code", "known_error": "In our tests on 61 crystals, our DFT code and VASP agreed within 0.05 eV on a centre and 1 point on a share nine times in ten, but another choice of orbitals often changes a share by 10 to 60% of itself, and typically moves a centre by 0.1 eV, or by 0.3 for an early metal's d and 0.7 for a metal's p."}, "notes": ["Our DFT code projects the states on free atoms' orbitals, made orthogonal by Löwdin's method, and our own script averages over energy, so counts and shares are approximate.", "A shell's centre is the mean energy of the middle 80% of its filled states, over all its element's atoms, and its marks are the means around their 10% and 90% points. Its count includes its share of the bonds, so a formally empty shell has one too.", "What a shell has below the lowest energy that is counted, as in the 2s bands of N, O and F, is left out, so its count can be short.", "Energies are from the Fermi level, and states are counted down to −12 eV, or −17 for Sb 5s. A shell may have gaps between its marks, so its centre is a mean and needn't be a level. Weight in a distant band can pull a mark far out, and the centre too.", "Densities of states are of both spins, and are converged to about 5%, except beside narrow peaks and in dips. Those at the Fermi level are averaged over about 0.1 eV, so beside a steep edge they take in its tail.", "The rest of the states lies in shells that aren't named, such as most elements' outer s, or in no orbital, as between the atoms. Most metals' empty p shells aren't projected on, so their neighbours' counts and shares take in part of that weight.", "These states are calculated without spin–orbit coupling, which would split Sb 5p."], "values": {"filled_shells": {"Zr 4d": {"electrons_per_atom": 2.8, "centre_eV": -3.28, "lower_mark_eV": -7.5, "upper_mark_eV": -0.5}, "C 2p": {"electrons_per_atom": 3.3, "centre_eV": -3.31, "lower_mark_eV": -4.8, "upper_mark_eV": -2.4}, "Sb 5s": {"electrons_per_atom": 1.6, "centre_eV": -10.15, "lower_mark_eV": -11.9, "upper_mark_eV": -6.2}, "Sb 5p": {"electrons_per_atom": 3.5, "centre_eV": -3.68, "lower_mark_eV": -6.4, "upper_mark_eV": -1.0}, "N 2p": {"electrons_per_atom": 4.1, "centre_eV": -5.23, "lower_mark_eV": -6.4, "upper_mark_eV": -4.0}}, "states_at_the_fermi_level_per_eV_per_atom": 0.52, "mean_states_per_eV_per_atom_in_ranges_from_the_fermi_level": {"−1.5 to 0 eV": 0.32, "−0.3 to 0 eV": 0.43, "0 to 0.3 eV": 0.5, "0 to 1.5 eV": 0.49}, "shares_at_the_fermi_level_percent": {"Zr 4d": 66, "Sb 5p": 20, "N 2p": 6, "C 2p": 3, "Sb 5s": 1, "the rest": 4}, "states_at_the_fermi_level_per_eV_per_atom_of_its_element": {"Zr 4d": 0.68, "C 2p": 0.11, "Sb 5s": 0.033, "Sb 5p": 0.62, "N 2p": 0.17}}, "structure": {"cell": {"a": 3.385, "c": 19.225}, "sites": [["Zr", "1a", 0, 0, 0], ["Zr", "1b", 0, 0, 0.5], ["Zr", "2d", "1/3", "2/3", 0.1286], ["Zr", "2d", "1/3", "2/3", 0.3664], ["C", "2d", "1/3", "2/3", 0.5726], ["Sb", "2c", 0, 0, 0.2463], ["N", "2d", "1/3", "2/3", 0.9331]], "relaxed_in": "r²SCAN", "starting_structure": "a calculated one from the Open Quantum Materials Database"}, "ground_state": {"method": "r²SCAN", "program": "our DFT code", "energy_above_hull_meV_per_atom": 115, "magnetic_order": "none"}, "notes_on_the_results": {"notes": ["Within 1.5 eV of the Fermi level the density of states, per eV and atom and averaged over about 0.1 eV, is highest (0.64) at +1.25 eV. Within 1.5 eV of the Fermi level it is lowest (0.18) at the lower end of that range."]}, "run_times": {"this_property": ["Our DFT code, r²SCAN single point with density of states (12 atoms, 432 k-points, 1,936-point k-mesh for the density of states): 35 s on 16 vCPUs (Intel Xeon)."]}}